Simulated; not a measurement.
{"material": "amorphous La₂Si₂O₇", "defect": "S in place of O", "method": "These results are calculated by density functional theory, in the hybrid HSE06 unless a key names another functional. The film is modelled by 6 periodic cells, with no surface, which were chosen from 8 for a low energy, a wide gap and few dangling bonds. First the learned potential PET-MAD-S 1.6 quenched them from the melt at about 70 K/ps, with springs to keep hot anions from pairing. r²SCAN then aged each by keeping whichever of over 100 local disturbances lowered it, and r²SCAN+rVV10 relaxed it to zero stress. Plain r²SCAN then relaxed its atoms once more. Each site is a random O atom of a cell. The film only relaxes about the defect, and isn't melted or annealed with it, so an impurity that was there during growth may be bonded otherwise. Our plane-wave PAW DFT code relaxed each charge at fixed volume and spin, first in r²SCAN (500 eV) from distorted starts and from the neighbouring charges' structures, and then in HSE06 (450 eV) from the best of those, at Γ. Spin–orbit coupling and zero-point motion are left out. Charged cells have Kumagai and Oba's correction, and vertical levels that of Gake et al., both in our own code, with the film's dielectric constants from perturbation theory in r²SCAN, at Γ in one to three of its cells.", "known_error": "In our tests, mostly on vacancies, H and main-group guests in oxides and nitrides, a site's thermodynamic level in HSE06 moved by 0.05 eV in VASP at the same structures (root mean square), by 0.2 in a cell four times as large, and by 0.2 with 60% more starts, which moved a mean of six sites by 0.1. Most hardly moved, and a few by 1 eV or more. Those starts moved HSE06's vertical levels by 0.4 eV, and formation energies in both HSE06 and r²SCAN by 0.2, apart from two sites in Si₃N₄. Where we compared them, HSE06's gaps of such cells lay from about 1.5 eV under measured ones (SiO₂ and AlN) to about 1 over (Nb₂O₅), so whether a level near an edge is in a real film's gap isn't settled.", "check_against_measurements": "In HSE06, eleven vertical levels in amorphous oxides were 0.9 eV from measured absorption, photoemission and detrapping energies (root mean square), which misses our bar of 0.6, though an absorption also has the attraction that these leave out. The error in a change was 1.2 eV, against 2.1 for predicting none. HSE06's thermodynamic levels in two silicate glasses failed against redox potentials in melts: under 80% of pairs were in order, and changes were worse than predicting none. A melt compensates each charge and these cells don't, and the errors follow the defect's charge, by about 1 eV for each unit.", "definitions": "A level is the Fermi level at which two relaxed charges are equal in energy, whatever barrier lies between them. A vertical level keeps the atoms of its first charge, and has no attraction between electron and hole. Each method's edges are its own highest filled and lowest empty levels of the same cell with nothing added. They can be tail states, and they and the film's own traps can lie on the miscoordinated atoms that a fast quench leaves. U is the level at which a charge gains an electron less that at which it loses one. It is given only at sites where every carrier is on or beside the defect, so its mean needn't be the difference of the mean levels. A carrier counts as spread if under about half of it lies in a sphere of 15 atoms' volume. So small a cell can't hold a shallow, hydrogen-like state. A state with no unpaired electron is spin-restricted. Each method has its own state of each charge, which is the lowest that it found, except that one with a spread carrier has to be 0.7 eV lower to count, and one with a carrier trapped elsewhere 0.5 eV. Charges that weren't tried can be lower, as the film itself can trap further carriers. A bond is any contact within 0.45 Å of the covalent radii's sum that no third atom bridges at over 80°. Formation energies have the Fermi level at the method's own valence edge, and exchange atoms with orthorhombic S₈ and O₂ molecules. They leave out what the glass itself gained, where undoing the defect shows a gain. An atom's spin or share is that in its Voronoi cell.", "charges_tried": ["+2", "+1", "0", "−1"], "site": "5 of 6", "place_angstrom": [4.48, 1.74, 5.13], "bonds_of_the_O_that_was_there_in_r2scan": "Si at 1.66, Si at 1.68, La at 2.70, La at 2.89 Å", "the_host_cells_atoms_by_number_of_bonds_in_r2scan": {"La": {"7": 4, "8": 13, "9": 3}, "O": {"2": 2, "3": 37, "4": 31}, "Si": {"4": 20}}, "structure_before_relaxing_made_from_the_r2scan_host": {"lattice_angstrom": [[11.786, 0.058, 0.11], [0.051, 11.281, -0.24], [0.107, -0.241, 11.636]], "positions_angstrom": {"La1": [4.78, 4.21, 3.66], "La2": [4.64, 8.33, 8.77], "La3": [4.33, 10.48, 3.99], "La4": [0.31, 7.92, 4.21], "La5": [5.18, 3.74, 9.41], "La6": [7.48, 11.22, 8.01], "La7": [5.59, -0.11, 11.48], "La8": [0.71, 4.44, 2.29], "La9": [8.58, 6.7, 8.09], "La10": [9.68, 0.58, 11.57], "La11": [11.52, 8.8, 8.54], "La12": [2.45, 5.19, 6.98], "La13": [11.77, 4.0, 9.86], "La14": [10.41, 7.96, 0.88], "La15": [6.3, 6.34, 0.72], "La16": [2.99, 0.35, 8.51], "La17": [12.07, 11.17, 2.31], "La18": [8.87, 5.41, 3.88], "La19": [8.49, 3.2, 6.7], "La20": [7.99, 10.57, 2.6], "O21": [4.79, 10.36, 1.65], "O22": [6.49, 4.02, 1.76], "O23": [2.78, 7.4, 10.29], "O24": [6.23, 8.9, 3.96], "O25": [8.56, 5.87, 1.37], "O26": [8.06, 9.65, 6.59], "O27": [0.55, 6.13, 5.84], "O28": [2.44, 9.76, 0.33], "O29": [11.92, 0.78, 7.49], "O30": [6.97, 8.13, 9.32], "O31": [4.5, 5.45, 10.89], "O32": [2.77, 1.44, 0.52], "O33": [9.53, 3.14, 4.54], "O34": [11.97, 8.89, 2.26], "O35": [10.41, 8.49, 6.34], "O36": [2.8, 3.29, 2.46], "O37": [3.59, 2.59, 7.53], "O38": [2.21, 9.66, 9.34], "O39": [0.2, 4.15, 7.41], "O40": [1.77, 1.69, 9.85], "O41": [11.02, 6.5, 8.27], "O42": [6.56, 6.21, 3.85], "O43": [0.2, 0.73, 0.2], "O44": [4.75, 5.94, 8.18], "O45": [3.5, 8.15, 1.96], "O46": [9.35, 1.18, 7.39], "O47": [9.44, 8.17, 9.94], "O48": [12.16, 8.43, 10.85], "O49": [7.64, 8.42, 0.37], "O50": [4.57, 5.13, 5.78], "O51": [6.71, 3.13, 4.75], "O52": [9.6, 1.11, 2.65], "O53": [2.24, 4.91, 9.64], "O54": [4.41, 5.82, 2.05], "O55": [9.76, 5.34, 6.28], "O56": [11.77, 2.39, 3.24], "O57": [9.77, 10.25, 0.97], "O58": [2.67, 7.62, 7.2], "O59": [8.24, 7.52, 5.2], "O60": [10.84, 5.45, 0.23], "O61": [4.05, 9.81, 6.74], "O62": [7.81, 10.37, 10.43], "O63": [10.66, 1.94, 9.59], "O64": [0.79, 3.28, 0.23], "O65": [5.9, 7.36, 6.23], "O66": [2.18, 6.11, 0.66], "O67": [10.77, 6.39, 3.15], "O68": [6.58, 1.52, 6.77], "O69": [6.47, 0.42, 4.32], "O70": [4.89, 1.89, 2.09], "O71": [7.13, 4.95, 10.31], "O72": [6.96, 5.07, 7.14], "O73": [2.68, 8.84, 4.7], "O74": [7.47, 2.58, 9.24], "O75": [2.68, 0.6, 3.01], "O76": [1.42, 9.88, 6.72], "O77": [2.5, 3.5, 5.28], "O78": [9.9, 3.74, 2.1], "O79": [10.26, 10.76, 8.91], "O80": [7.21, 1.38, 1.05], "O81": [5.1, -0.34, 9.29], "O82": [2.03, 6.26, 3.23], "O83": [5.51, 2.39, 11.3], "O84": [0.24, 10.82, 4.57], "O85": [9.04, 3.42, 11.34], "O86": [2.29, 0.83, 6.03], "O87": [9.29, 4.47, 8.9], "O88": [9.38, 9.58, 4.1], "O89": [4.91, 8.66, 11.22], "Si90": [6.12, 2.6, 1.15], "Si91": [6.63, 7.56, 4.73], "Si92": [2.94, 5.83, 10.77], "Si93": [0.93, 11.26, 5.9], "Si94": [3.02, 6.6, 2.03], "Si95": [10.56, 0.88, 8.4], "Si96": [10.17, 2.49, 3.23], "Si97": [5.58, 5.83, 6.78], "Si98": [6.15, 1.7, 5.23], "Si99": [3.16, 2.26, 5.98], "Si100": [2.76, 8.93, 6.3], "Si101": [3.22, 1.8, 2.07], "Si102": [3.91, 9.25, 0.87], "Si103": [1.92, 8.78, 10.65], "Si104": [1.44, 1.59, 11.42], "Si105": [9.08, 8.95, 5.56], "Si106": [8.24, 3.81, 9.94], "Si107": [8.0, 8.72, 10.49], "Si108": [11.24, 5.53, 6.93], "Si109": [9.53, 4.71, 0.82], "S110": [4.48, 1.74, 5.13]}}, "gap_in_hse06_ev": 5.53, "gap_in_r2scan_ev": 4.51, "levels": [{"charges": "+2/+1", "above_valence_edge_in_hse06_ev": 3.06, "below_conduction_edge_in_hse06_ev": 2.47, "above_valence_edge_in_r2scan_ev": 2.19}, {"charges": "+1/0", "above_valence_edge_in_hse06_ev": 1.64, "below_conduction_edge_in_hse06_ev": 3.89, "above_valence_edge_in_r2scan_ev": 0.99}, {"charges": "0/−1", "above_valence_edge_in_hse06_ev": 5.46, "below_conduction_edge_in_hse06_ev": 0.07, "above_valence_edge_in_r2scan_ev": 4.86, "notes_on_hse06": ["Here the spin changes on the atoms beside the S, and hardly on the S itself."]}, {"charges": "+2/0", "above_valence_edge_in_hse06_ev": 2.35, "below_conduction_edge_in_hse06_ev": 3.18, "above_valence_edge_in_r2scan_ev": 1.59}], "vertical_levels": [{"from_charge": "+1", "to_charge": "+2", "above_valence_edge_in_hse06_ev": -0.19, "below_conduction_edge_in_hse06_ev": 5.72, "notes_on_hse06": ["Here it lies within the valence band."]}, {"from_charge": "+1", "to_charge": "0", "above_valence_edge_in_hse06_ev": 3.58, "below_conduction_edge_in_hse06_ev": 1.95}, {"from_charge": "0", "to_charge": "+1", "above_valence_edge_in_hse06_ev": 0.04, "below_conduction_edge_in_hse06_ev": 5.49}, {"from_charge": "−1", "to_charge": "0", "above_valence_edge_in_hse06_ev": 4.05, "below_conduction_edge_in_hse06_ev": 1.48}], "u_by_charge_in_hse06_ev": {"+1": -1.42, "0": 3.82}, "states_in_hse06": [{"charge": "+2", "unpaired_electrons": 0, "carriers": "on or beside the defect", "lowest_of_the_charges_tried_at_fermi_levels": "below 2.35 eV", "formation_energy_in_r2scan_ev": 0.54, "correction_included_in_hse06_ev": 0.57, "bonds_of_the_added_S": "O at 1.64, Si at 2.19, La at 3.38 Å", "new_bonds_between_anions": ["O37–S110 at 1.64 Å"], "unpaired_electrons_tried_in_either_method": [0, 2], "starts": {"HSE06": 1, "r²SCAN": 26}, "largest_force_ev_per_angstrom": 0.023, "relaxed_positions_of_atoms_that_moved_over_0.15_angstrom": {"La1": [4.93, 4.2, 3.77], "La2": [4.44, 8.41, 8.77], "La3": [4.35, 10.27, 4.05], "La4": [0.4, 7.79, 4.0], "La5": [5.27, 3.89, 9.47], "La6": [7.43, 10.93, 8.16], "La7": [5.11, 0.09, 11.34], "La8": [0.77, 4.57, 2.0], "La9": [8.37, 6.77, 8.25], "La10": [9.45, 0.53, 11.63], "La11": [11.15, 9.09, 8.34], "La13": [11.76, 3.8, 9.74], "La14": [10.19, 7.87, 0.54], "La15": [6.37, 6.24, 0.88], "La16": [2.84, 0.43, 8.31], "La17": [11.92, 10.83, 1.92], "La18": [9.02, 5.35, 3.92], "La19": [8.64, 3.29, 6.9], "La20": [7.97, 10.78, 2.78], "O21": [4.16, 10.56, 1.7], "O22": [6.55, 3.91, 1.96], "O23": [2.62, 7.36, 10.21], "O25": [8.68, 5.69, 1.39], "O26": [8.58, 9.13, 7.17], "O27": [0.49, 6.28, 5.82], "O28": [2.06, 9.61, 0.28], "O29": [10.91, 0.09, 6.98], "O30": [6.79, 8.26, 9.36], "O31": [4.55, 5.65, 10.88], "O32": [2.15, 1.18, 1.35], "O33": [9.68, 3.09, 4.64], "O34": [11.66, 8.64, 1.99], "O35": [10.72, 8.66, 5.87], "O36": [2.84, 3.53, 2.44], "O37": [4.14, 2.65, 7.69], "O39": [0.17, 4.55, 7.55], "O40": [2.84, 1.02, 10.55], "O41": [10.74, 6.89, 8.11], "O42": [6.71, 6.22, 3.77], "O43": [0.06, 0.7, -0.05], "O45": [3.55, 8.09, 1.8], "O46": [10.19, 2.36, 8.33], "O47": [9.23, 8.35, 10.02], "O48": [11.95, 8.47, 10.55], "O49": [7.49, 8.34, 0.4], "O51": [6.83, 3.12, 4.99], "O52": [9.89, 1.06, 2.76], "O53": [2.34, 4.8, 9.6], "O56": [12.05, 2.39, 3.63], "O57": [9.62, 10.25, 1.03], "O59": [8.41, 7.73, 4.93], "O60": [10.95, 5.27, 0.2], "O61": [3.9, 9.86, 6.64], "O62": [7.57, 10.44, 10.58], "O63": [12.4, 1.27, 8.92], "O64": [1.01, 3.12, -0.08], "O65": [6.16, 7.3, 6.19], "O67": [10.92, 6.07, 3.14], "O68": [7.33, 1.23, 6.73], "O69": [6.12, 0.55, 4.4], "O71": [7.2, 4.98, 10.5], "O72": [6.88, 5.0, 7.3], "O74": [7.52, 2.73, 9.23], "O75": [2.73, 1.33, 3.79], "O76": [1.3, 9.98, 6.58], "O77": [1.99, 3.62, 5.16], "O78": [10.18, 3.56, 2.11], "O79": [10.03, 11.23, 9.08], "O80": [7.14, 1.28, 1.28], "O81": [5.16, -0.36, 9.12], "O83": [5.63, 2.46, 11.4], "O84": [0.25, 10.48, 4.14], "O85": [9.14, 3.27, 11.36], "O86": [1.18, 1.16, 5.83], "O87": [9.35, 4.7, 9.13], "O88": [8.89, 10.28, 4.69], "O89": [4.63, 9.01, 11.14], "Si91": [6.77, 7.57, 4.65], "Si93": [0.42, 11.01, 5.61], "Si95": [10.91, 0.96, 8.4], "Si96": [10.39, 2.44, 3.38], "Si98": [6.37, 1.68, 5.52], "Si99": [1.55, 2.21, 4.63], "Si100": [2.61, 8.95, 6.24], "Si101": [3.14, 1.98, 2.33], "Si102": [3.6, 9.35, 0.81], "Si103": [1.73, 8.73, 10.45], "Si104": [1.55, 1.33, 11.51], "Si105": [9.18, 9.04, 5.65], "Si107": [7.75, 8.8, 10.58], "Si108": [11.15, 5.82, 6.94], "Si109": [9.67, 4.55, 0.86], "S110": [4.31, 1.94, 6.21]}}, {"charge": "+1", "unpaired_electrons": 1, "carriers": "on or beside the defect", "formation_energy_in_r2scan_ev": 2.73, "correction_included_in_hse06_ev": 0.16, "bonds_of_the_added_S": "Si at 2.13, La at 2.97, La at 3.16, La at 3.29 Å", "atoms_with_most_spin": [{"atom": "O37", "spin": 0.56, "from_the_added_atom_angstrom": 2.4, "bonds": "La at 2.37, La at 2.46, La at 2.71 Å"}, {"atom": "S110", "spin": 0.35}], "unpaired_electrons_tried_in_either_method": [1], "starts": {"HSE06": 1, "r²SCAN": 29}, "largest_force_ev_per_angstrom": 0.053, "relaxed_positions_of_atoms_that_moved_over_0.15_angstrom": {"La1": [4.92, 4.11, 3.81], "La2": [4.44, 8.42, 8.73], "La3": [4.41, 10.44, 4.14], "La4": [0.43, 7.75, 4.03], "La6": [7.47, 10.98, 8.13], "La7": [5.13, 0.08, 11.32], "La8": [0.76, 4.55, 2.01], "La9": [8.39, 6.76, 8.22], "La10": [9.47, 0.49, 11.62], "La11": [11.25, 9.03, 8.35], "La13": [11.76, 3.77, 9.73], "La14": [10.22, 7.82, 0.54], "La15": [6.34, 6.19, 0.89], "La16": [2.87, 0.55, 8.26], "La17": [11.94, 10.78, 1.92], "La18": [8.99, 5.31, 3.92], "La19": [8.68, 3.29, 6.9], "O21": [4.19, 10.49, 1.76], "O22": [6.57, 3.85, 1.99], "O25": [8.68, 5.65, 1.39], "O26": [8.56, 9.15, 7.14], "O28": [2.09, 9.56, 0.32], "O29": [10.94, 0.06, 6.98], "O30": [6.79, 8.21, 9.36], "O32": [2.16, 1.12, 1.31], "O33": [9.7, 3.06, 4.62], "O34": [11.67, 8.58, 2.01], "O35": [10.72, 8.58, 5.91], "O36": [2.81, 3.48, 2.41], "O37": [3.57, 2.9, 8.03], "O39": [0.13, 4.43, 7.5], "O40": [2.85, 0.99, 10.53], "O41": [10.79, 6.83, 8.13], "O42": [6.69, 6.24, 3.75], "O43": [0.08, 0.63, -0.07], "O45": [3.7, 7.96, 1.67], "O46": [10.12, 2.27, 8.37], "O47": [9.24, 8.28, 10.02], "O48": [11.99, 8.41, 10.59], "O49": [7.49, 8.32, 0.4], "O51": [6.9, 3.13, 4.96], "O52": [9.91, 1.02, 2.72], "O54": [4.46, 5.64, 2.12], "O56": [12.05, 2.35, 3.61], "O59": [8.4, 7.68, 4.95], "O60": [10.94, 5.24, 0.2], "O61": [3.92, 9.88, 6.64], "O62": [7.61, 10.4, 10.55], "O63": [12.39, 1.27, 8.93], "O64": [0.99, 3.07, -0.09], "O65": [6.13, 7.3, 6.18], "O67": [10.93, 6.03, 3.18], "O68": [7.48, 1.19, 6.63], "O69": [6.37, 0.54, 4.26], "O71": [7.2, 4.97, 10.51], "O75": [2.69, 1.27, 3.74], "O76": [1.32, 9.94, 6.56], "O77": [2.04, 3.57, 5.1], "O78": [10.17, 3.53, 2.1], "O79": [10.09, 11.13, 9.08], "O80": [7.13, 1.23, 1.23], "O81": [5.21, -0.32, 9.1], "O82": [2.07, 6.26, 3.08], "O83": [5.62, 2.46, 11.41], "O84": [0.25, 10.44, 4.14], "O85": [9.13, 3.24, 11.34], "O86": [1.21, 1.13, 5.82], "O87": [9.33, 4.66, 9.11], "O88": [8.99, 10.18, 4.6], "O89": [4.65, 9.06, 11.11], "Si90": [6.13, 2.51, 1.27], "Si91": [6.76, 7.57, 4.65], "Si93": [0.44, 10.98, 5.61], "Si94": [3.13, 6.47, 1.93], "Si95": [10.92, 0.91, 8.42], "Si96": [10.39, 2.4, 3.36], "Si98": [6.49, 1.65, 5.43], "Si99": [1.56, 2.17, 4.6], "Si101": [3.13, 1.94, 2.3], "Si102": [3.65, 9.31, 0.82], "Si103": [1.76, 8.72, 10.48], "Si104": [1.56, 1.28, 11.48], "Si105": [9.2, 8.99, 5.64], "Si107": [7.76, 8.76, 10.57], "Si108": [11.18, 5.77, 6.93], "Si109": [9.66, 4.51, 0.85], "S110": [4.48, 1.81, 6.11]}}, {"charge": "0", "unpaired_electrons": 0, "lowest_of_the_charges_tried_at_fermi_levels": "above 2.35 eV and below 5.46 eV", "formation_energy_in_r2scan_ev": 3.72, "bonds_of_the_added_S": "Si at 2.13, La at 3.01, La at 3.10, La at 3.30 Å", "unpaired_electrons_tried_in_either_method": [0], "starts": {"HSE06": 1, "r²SCAN": 21}, "largest_force_ev_per_angstrom": 0.013, "relaxed_positions_of_atoms_that_moved_over_0.15_angstrom": {"La1": [5.03, 4.25, 3.76], "La2": [4.46, 8.57, 8.72], "La3": [4.62, 10.58, 4.25], "La6": [7.31, 11.46, 7.94], "La7": [5.17, 0.18, 11.28], "La8": [0.78, 4.65, 2.12], "La9": [8.38, 6.42, 8.4], "La10": [9.51, 0.4, 11.41], "La11": [11.89, 8.48, 8.25], "La12": [2.42, 4.96, 6.95], "La13": [11.94, 3.86, 9.86], "La14": [10.26, 7.8, 0.52], "La16": [2.85, 0.81, 8.25], "La17": [11.92, 10.74, 1.94], "La18": [8.87, 5.19, 4.05], "La19": [9.76, 2.79, 6.93], "La20": [8.0, 10.43, 2.54], "O21": [4.35, 10.61, 1.87], "O23": [2.91, 7.52, 10.39], "O25": [8.68, 5.69, 1.4], "O26": [8.16, 9.72, 6.76], "O27": [0.47, 6.29, 6.12], "O28": [2.18, 9.72, 0.42], "O29": [10.86, 0.34, 6.92], "O30": [6.7, 7.95, 9.48], "O32": [2.33, 1.18, 1.33], "O33": [9.91, 2.98, 4.58], "O34": [11.7, 8.53, 2.1], "O35": [10.53, 8.57, 6.23], "O36": [2.88, 3.58, 2.41], "O37": [3.22, 3.1, 8.25], "O39": [0.03, 4.08, 7.36], "O40": [2.78, 1.04, 10.51], "O41": [10.81, 6.38, 8.42], "O43": [0.12, 0.75, 0.04], "O44": [4.41, 6.14, 8.11], "O45": [3.7, 8.11, 1.77], "O46": [9.55, 1.21, 8.95], "O47": [9.17, 8.0, 10.07], "O48": [12.17, 8.28, 10.73], "O49": [7.44, 8.43, 0.47], "O51": [7.07, 3.26, 4.55], "O52": [9.92, 0.99, 2.63], "O53": [1.97, 5.22, 9.7], "O55": [9.69, 5.21, 6.37], "O56": [12.13, 2.3, 3.44], "O58": [2.4, 7.9, 7.1], "O59": [8.26, 7.53, 5.36], "O60": [10.91, 5.24, 0.22], "O61": [3.92, 10.03, 6.64], "O62": [7.69, 10.31, 10.34], "O63": [12.17, 1.55, 8.86], "O64": [1.08, 3.16, 0.02], "O67": [10.92, 5.98, 3.4], "O68": [7.99, 1.48, 6.31], "O69": [6.73, 0.57, 4.11], "O70": [4.88, 2.01, 2.2], "O71": [7.38, 4.95, 10.32], "O72": [6.66, 5.11, 7.4], "O73": [2.65, 9.06, 4.58], "O74": [7.27, 2.48, 9.39], "O75": [2.83, 1.4, 3.8], "O76": [1.31, 10.19, 6.58], "O77": [1.92, 3.69, 4.99], "O78": [10.18, 3.55, 2.09], "O79": [11.0, 10.41, 9.13], "O81": [5.09, -0.19, 9.1], "O82": [2.08, 6.39, 3.17], "O83": [5.41, 2.59, 11.42], "O84": [0.14, 10.5, 4.19], "O85": [9.09, 3.18, 11.4], "O86": [1.16, 1.27, 5.75], "O87": [9.41, 4.09, 8.97], "O88": [9.21, 9.61, 4.18], "O89": [4.72, 9.19, 11.2], "Si93": [0.38, 11.14, 5.6], "Si95": [10.97, 0.5, 8.6], "Si96": [10.45, 2.35, 3.24], "Si97": [5.39, 5.92, 6.85], "Si98": [6.88, 1.8, 5.18], "Si99": [1.58, 2.24, 4.5], "Si100": [2.63, 9.17, 6.17], "Si101": [3.25, 2.05, 2.33], "Si102": [3.75, 9.46, 0.92], "Si104": [1.61, 1.36, 11.58], "Si106": [8.25, 3.6, 9.99], "Si107": [7.73, 8.67, 10.53], "Si108": [11.13, 5.56, 7.04], "Si109": [9.61, 4.5, 0.86], "S110": [5.05, 1.69, 6.26]}}, {"charge": "−1", "unpaired_electrons": 1, "carriers": "on or beside the defect", "lowest_of_the_charges_tried_at_fermi_levels": "above 5.46 eV", "formation_energy_in_r2scan_ev": 8.58, "correction_included_in_hse06_ev": 0.11, "bonds_of_the_added_S": "Si at 2.15, La at 2.95, La at 3.14, La at 3.15, La at 3.50 Å", "atoms_with_most_spin": [{"atom": "La5", "spin": 0.29, "from_the_added_atom_angstrom": 3.2, "bonds": "O at 2.35, O at 2.41, O at 2.42, O at 2.56, O at 2.71, O at 2.96, S at 3.15 Å"}, {"atom": "La16", "spin": 0.2, "from_the_added_atom_angstrom": 3.0, "bonds": "O at 2.32, O at 2.47, O at 2.54, O at 2.58, O at 2.62, O at 2.73, O at 2.91, S at 2.95, O at 3.03 Å"}], "other_minima": [{"uncorrected_energy_over_this_in_hse06_ev": -0.25, "unpaired_electrons": 1, "carriers": "some trapped elsewhere in the film"}], "unpaired_electrons_tried_in_either_method": [1], "starts": {"HSE06": 2, "r²SCAN": 24}, "largest_force_ev_per_angstrom": 0.03, "relaxed_positions_of_atoms_that_moved_over_0.15_angstrom": {"La1": [4.59, 3.8, 4.07], "La2": [4.57, 8.47, 8.78], "La3": [4.38, 10.56, 4.24], "La4": [0.34, 7.82, 4.06], "La5": [5.35, 3.76, 9.47], "La6": [7.25, 11.37, 8.13], "La7": [5.03, 0.09, 11.38], "La9": [8.66, 6.96, 7.95], "La10": [9.27, 0.52, 11.68], "La11": [11.47, 9.39, 8.74], "La12": [2.64, 5.43, 7.17], "La13": [12.01, 3.93, 9.75], "La14": [10.16, 7.88, 0.67], "La15": [6.3, 6.16, 1.02], "La16": [2.85, 0.56, 8.46], "La17": [11.7, 10.99, 2.16], "La19": [8.93, 3.37, 6.86], "La20": [7.91, 10.72, 2.85], "O21": [4.3, 10.35, 1.82], "O22": [6.53, 3.83, 2.03], "O23": [2.79, 7.22, 10.29], "O24": [6.39, 9.16, 4.04], "O25": [8.66, 5.76, 1.3], "O26": [8.02, 9.65, 6.89], "O27": [0.79, 6.05, 5.58], "O28": [2.19, 9.34, 0.46], "O29": [10.81, 0.29, 6.87], "O31": [4.69, 5.49, 11.02], "O32": [1.99, 1.02, 1.56], "O34": [11.58, 8.74, 2.14], "O35": [10.34, 8.52, 6.69], "O36": [2.66, 3.39, 2.58], "O37": [1.77, 2.88, 7.91], "O38": [2.15, 9.49, 9.38], "O39": [-0.06, 3.57, 6.14], "O40": [2.67, 0.81, 10.76], "O41": [11.96, 5.55, 8.07], "O42": [6.79, 6.56, 3.6], "O43": [-0.08, 0.6, 0.08], "O44": [4.89, 6.06, 8.13], "O45": [3.94, 7.74, 1.63], "O46": [10.53, 2.47, 8.49], "O47": [9.39, 8.4, 9.91], "O48": [12.08, 8.21, 10.71], "O49": [7.59, 8.23, 0.26], "O50": [4.65, 5.27, 5.77], "O51": [6.83, 3.29, 5.03], "O53": [2.57, 4.72, 9.68], "O54": [4.41, 5.47, 2.43], "O55": [9.94, 5.51, 6.24], "O57": [9.53, 10.23, 1.03], "O59": [8.35, 7.68, 5.26], "O60": [10.98, 5.32, 0.22], "O61": [3.79, 10.06, 6.65], "O62": [7.56, 10.36, 10.5], "O63": [12.22, 0.42, 9.0], "O64": [0.92, 3.01, 0.0], "O65": [5.94, 7.47, 6.09], "O66": [2.34, 5.83, 0.66], "O67": [10.8, 6.14, 3.2], "O68": [7.9, 1.3, 6.43], "O69": [6.3, 0.72, 4.38], "O70": [4.59, 1.95, 1.74], "O71": [7.19, 4.89, 10.55], "O72": [7.17, 5.32, 7.03], "O74": [7.69, 2.82, 9.02], "O75": [3.37, 1.24, 3.87], "O76": [1.18, 9.92, 6.63], "O77": [2.5, 3.63, 5.53], "O79": [9.73, 11.34, 8.99], "O80": [7.05, 1.16, 1.34], "O81": [5.07, -0.55, 9.19], "O82": [1.95, 6.39, 3.05], "O83": [5.94, 2.39, 11.29], "O84": [0.31, 10.51, 4.29], "O85": [9.23, 3.34, 11.21], "O86": [1.35, 1.17, 6.04], "O87": [9.36, 4.89, 9.03], "O88": [9.36, 9.9, 4.44], "O89": [4.72, 8.98, 11.15], "Si91": [6.78, 7.75, 4.68], "Si92": [3.12, 5.7, 10.82], "Si93": [0.44, 11.13, 5.72], "Si94": [3.16, 6.36, 2.04], "Si95": [10.81, 0.91, 8.42], "Si97": [5.72, 5.96, 6.74], "Si98": [6.63, 1.79, 5.54], "Si99": [1.4, 2.79, 6.32], "Si100": [2.59, 9.05, 6.25], "Si101": [3.08, 1.85, 2.44], "Si103": [1.85, 8.53, 10.63], "Si104": [1.42, 1.21, 11.7], "Si105": [9.09, 9.12, 5.8], "Si106": [8.36, 3.99, 9.93], "Si107": [7.83, 8.73, 10.46], "Si108": [11.51, 5.27, 6.53], "Si109": [9.64, 4.61, 0.76], "S110": [5.03, 1.88, 6.96]}}]}